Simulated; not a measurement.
{"formula": "Sr3H5Cl", "space_group": "Cmcm", "property": "orbital make-up of the electronic states", "method": {"name": "r²SCAN, with Löwdin's projections of the states", "program": "our DFT code", "known_error": "In our tests on 61 crystals, our DFT code and VASP agreed within 0.05 eV on a centre and 1 point on a share nine times in ten, but another choice of orbitals often changes a share by 10 to 60% of itself, and typically moves a centre by 0.1 eV, or by 0.3 for an early metal's d and 0.7 for a metal's p."}, "notes": ["Our DFT code projects the states on free atoms' orbitals, made orthogonal by Löwdin's method, and our own script averages over energy, so counts and shares are approximate.", "A shell's centre is the mean energy of the middle 80% of its filled states, over all its element's atoms, and its marks are the means around their 10% and 90% points. Its count includes its share of the bonds, so a formally empty shell has one too.", "Energies are from the valence-band top, and states are counted down to −12 eV, or −17 for Cl 3p. A shell may have gaps between its marks, so its centre is a mean and needn't be a level. Weight in a distant band can pull a mark far out, and the centre too.", "The shares of the highest filled and the lowest empty state are means over any states that are degenerate with them. Those within 0.3 eV can differ, since a flatter band nearby can outweigh that state.", "The rest of the states lies in shells that aren't named, such as most elements' outer s, or in no orbital, as between the atoms. Most metals' empty p shells aren't projected on, so their neighbours' counts and shares take in part of that weight.", "The empty d shell of Sr is projected on for the shares, and not for the counts.", "The d shell of Sr is wide enough to take in part of the neighbours' states, so its weight in the filled states can be too high.", "The remaining notes are on the crystal's structure and ground state.", "The gap in r²SCAN is typically 20 to 30% too narrow, by our tests."], "structure": {"cell": {"a": 4.016, "b": 13.416, "c": 11.361}, "sites": [["Sr", "4c", 0, 0.081, 0.25], ["Sr", "8f", 0, 0.3759, 0.0454], ["H", "4a", 0, 0, 0], ["H", "8f", 0, 0.1932, 0.0695], ["H", "8f", 0, 0.4582, 0.6399], ["Cl", "4c", 0, 0.8501, 0.25]], "relaxed_in": "r²SCAN", "starting_structure": "a calculated one from the Alexandria database"}, "values": {"filled_shells": {"H 1s": {"electrons_per_atom": 1.7, "centre_eV": -1.99, "lower_mark_eV": -3.2, "upper_mark_eV": -1.0}, "Cl 3p": {"electrons_per_atom": 5.8, "centre_eV": -4.31, "lower_mark_eV": -4.7, "upper_mark_eV": -3.5}}, "shares_within_0.3_eV_of_the_valence_band_top_percent": {"H 1s": 72, "Sr 4d": 26, "Cl 3p": 1, "the rest": 2}, "shares_within_0.3_eV_of_the_conduction_band_bottom_percent": {"Sr 4d": 79, "H 1s": 3, "Cl 3p": 3, "the rest": 15}, "shares_of_the_highest_filled_state_percent": {"H 1s": 74, "Sr 4d": 22, "Cl 3p": 1, "the rest": 2}, "shares_of_the_lowest_empty_state_percent": {"Sr 4d": 77, "H 1s": 4, "Cl 3p": 3, "the rest": 16}}, "ground_state": {"method": "r²SCAN", "program": "our DFT code", "energy_above_hull_meV_per_atom": 32, "magnetic_order": "none"}, "run_times": {"this_property": ["Our DFT code, r²SCAN single point with density of states, 2 runs (18 atoms, 147 k-points, 1,125-point k-mesh for the density of states): 16 to 35 s each on 16 vCPUs.", "Of these, the runs added for the analysis of the shells (methods run: r²SCAN) used 9.3 vCPU-minutes.", "Of these, the runs added for the analysis of the band edges (methods run: r²SCAN) used 4.3 vCPU-minutes.", "A calculation may also rest on runs that weren't added for it."]}}